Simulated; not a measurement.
{"formula": "Y2NbRh5Zn2", "space_group": "P4/mbm", "property": "orbital make-up of the electronic states", "method": {"name": "r²SCAN, with Löwdin's projections of the states", "program": "our DFT code", "known_error": "In our tests on 61 crystals, our DFT code and VASP agreed within 0.05 eV on a centre and 1 point on a share nine times in ten, but another choice of orbitals often changes a share by 10 to 60% of itself, and typically moves a centre by 0.1 eV, or by 0.3 for an early metal's d and 0.7 for a metal's p."}, "notes": ["Our DFT code projects the states on free atoms' orbitals, made orthogonal by Löwdin's method, and our own script averages over energy, so counts and shares are approximate.", "A shell's centre is the mean energy of the middle 80% of its filled states, over all its element's atoms, and its marks are the means around their 10% and 90% points. Its count includes its share of the bonds, so a formally empty shell has one too.", "In our tests against measurement (in arXiv:1505.05245 and arXiv:2007.11150), r²SCAN put the d states of Zn and Cd 1.6 to 3.2 eV too high.", "Energies are from the Fermi level, and states are counted down to −12 eV, or −17 for Y 4d, Nb 4d and Zn 3d. A shell may have gaps between its marks, so its centre is a mean and needn't be a level. Weight in a distant band can pull a mark far out, and the centre too.", "Densities of states are of both spins, and are converged to about 5%, except beside narrow peaks and in dips. Those at the Fermi level are averaged over about 0.1 eV, so beside a steep edge they take in its tail.", "The rest of the states lies in shells that aren't named, such as most elements' outer s, or in no orbital, as between the atoms. Most metals' empty p shells aren't projected on, so their neighbours' counts and shares take in part of that weight.", "The d shell of Y is wide enough to take in part of the neighbours' states, so its weight in the filled states and at the Fermi level can be too high."], "values": {"filled_shells": {"Y 4d": {"electrons_per_atom": 2.1, "centre_eV": -2.65, "lower_mark_eV": -5.3, "upper_mark_eV": -0.7}, "Nb 4d": {"electrons_per_atom": 4.0, "centre_eV": -2.91, "lower_mark_eV": -4.4, "upper_mark_eV": -0.7}, "Rh 4d": {"electrons_per_atom": 8.5, "centre_eV": -2.51, "lower_mark_eV": -4.2, "upper_mark_eV": -1.1}, "Zn 3d": {"electrons_per_atom": 9.9, "centre_eV": -7.35, "lower_mark_eV": -7.5, "upper_mark_eV": -6.7}}, "states_at_the_fermi_level_per_eV_per_atom": 0.36, "mean_states_per_eV_per_atom_in_ranges_from_the_fermi_level": {"−1.5 to 0 eV": 0.83, "−0.3 to 0 eV": 0.41, "0 to 0.3 eV": 0.4, "0 to 1.5 eV": 0.57}, "shares_at_the_fermi_level_percent": {"Rh 4d": 43, "Y 4d": 17, "Nb 4d": 12, "Zn 3d": 1, "the rest": 27}, "states_at_the_fermi_level_per_eV_per_atom_of_its_element": {"Y 4d": 0.31, "Nb 4d": 0.43, "Rh 4d": 0.31, "Zn 3d": 0.01}}, "structure": {"cell": {"a": 9.794, "c": 3.479}, "sites": [["Y", "4g", 0.1712, 0.6712, 0], ["Nb", "2a", 0, 0, 0], ["Rh", "2c", 0, 0.5, 0.5], ["Rh", "8j", 0.066, 0.1985, 0.5], ["Zn", "4g", 0.374, 0.874, 0]], "relaxed_in": "r²SCAN", "starting_structure": "a calculated one from the Alexandria database"}, "ground_state": {"method": "r²SCAN", "program": "our DFT code", "energy_above_hull_meV_per_atom": 37, "magnetic_order": "none"}, "notes_on_the_results": {"notes": ["Within 1.5 eV of the Fermi level the density of states, per eV and atom and averaged over about 0.1 eV, is highest (1.58) at −1.40 eV. Within 1.5 eV of the Fermi level it is lowest (0.35) at −0.05 eV."]}, "run_times": {"this_property": ["Our DFT code, r²SCAN single point with density of states (20 atoms, 160 k-points, 931-point k-mesh for the density of states): 1.9 min on 16 vCPUs (Intel Xeon)."]}}